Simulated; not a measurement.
{"formula": "BaSeF6", "space_group": "R-3m", "property": "Seebeck coefficient against doping and temperature", "of": {"carriers": "electrons"}, "method": {"name": "Boltzmann equation at a constant relaxation time, on r²SCAN's bands with spin–orbit coupling", "program": "The DFT code and BoltzTraP2 26.3.1", "known_error": "In our only tests with gaps over 1 eV in r²SCAN, on three oxides and TiCoSb, whose gaps reach 2.2 eV, it fell short of all 14 measured coefficients, typically by a third."}, "notes": ["BoltzTraP2 interpolated the bands from 147 k-points that symmetry leaves distinct, and misses further points near the edges by about 1 meV.", "Each mass is that of one parabolic band with as many electrons and the same conductivity or Seebeck coefficient.", "The values without an axis are for grains of all orientations side by side.", "While one sign of carrier conducts, the coefficient depends on how the relaxation time changes with energy, and not on its length. The second set of values has scattering in proportion to the density of states, which in doped crystals missed measurements by more, nearly always falling short, and sometimes had the wrong sign.", "Doping only moves the Fermi level in the static crystal's bands, which is crude at 10²¹ per cm³. Phonon drag and polarons are left out, and whether the crystal can be so doped or so heated isn't calculated.", "The remaining notes are on the crystal's structure and ground state.", "The gap of a halide in r²SCAN is typically 25 to 35% too narrow, by our tests."], "caution": "Some of these results are doubtful; see the notes after them.", "values": {"net_doping_per_cm3": [1e+18, 1e+19, 1e+20, 1e+21], "seebeck_coefficient_microvolt_per_K": {"300 K": [-707, -509, -314, -136], "600 K": [-786, -587, -390, -195], "900 K": [-821, -623, -424, -227]}, "seebeck_coefficient_with_scattering_by_density_of_states_microvolt_per_K": {"300 K": [-636, -438, -246, -93], "600 K": [-740, -542, -345, -160], "900 K": [-793, -595, -397, -205]}, "seebeck_coefficient_by_axis_microvolt_per_K": {"a": {"300 K": [-702, -504, -309, -134], "600 K": [-786, -588, -390, -198], "900 K": [-823, -625, -427, -230]}, "c": {"300 K": [-713, -515, -319, -137], "600 K": [-785, -587, -388, -193], "900 K": [-819, -621, -422, -224]}}, "conductivity_over_relaxation_time_1e18_per_ohm_m_s": {"300 K": [0.013, 0.13, 1.3, 11], "600 K": [0.0094, 0.094, 0.93, 8.6], "900 K": [0.0075, 0.075, 0.74, 7.0]}, "conductivity_over_relaxation_time_by_axis_1e18_per_ohm_m_s": {"a": {"300 K": [0.01, 0.1, 0.98, 8.3], "600 K": [0.0073, 0.073, 0.72, 6.6], "900 K": [0.0058, 0.058, 0.58, 5.4]}, "c": {"300 K": [0.018, 0.18, 1.8, 16], "600 K": [0.014, 0.14, 1.4, 12], "900 K": [0.011, 0.11, 1.1, 10]}}, "fermi_level_above_the_conduction_band_bottom_eV": {"300 K": [-0.15, -0.09, -0.03, 0.05], "600 K": [-0.36, -0.24, -0.12, 0.01], "900 K": [-0.59, -0.41, -0.23, -0.04]}, "conductivity_mass_in_electron_masses": {"300 K": [2.2, 2.2, 2.2, 2.6], "600 K": [3.0, 3.0, 3.0, 3.3], "900 K": [3.8, 3.8, 3.8, 4.0]}, "seebeck_mass_in_electron_masses": {"300 K": [5.2, 5.3, 5.3, 5.3], "600 K": [4.8, 4.8, 4.8, 4.6], "900 K": [4.2, 4.2, 4.2, 4.0]}, "highest_power_factor_over_relaxation_time_1e10_W_per_m_K2_s": {"300 K": 21, "600 K": 33, "900 K": 36}, "doping_at_that_power_factor_per_cm3": {"300 K": 7e+20, "600 K": 1e+21, "900 K": 1e+21}, "seebeck_coefficient_at_that_power_factor_microvolt_per_K": {"300 K": -163, "600 K": -195, "900 K": -227}, "gap_of_these_bands_eV": 4.38}, "structure": {"cell": {"a": 7.506, "c": 7.316}, "sites": [["Ba", "3a", 0, 0, 0], ["Se", "3b", 0, 0, 0.5], ["F", "18h", 0.1176, 0.8824, 0.6639]], "relaxed_in": "r²SCAN", "starting_structure": "a calculated one from the Alexandria database"}, "ground_state": {"method": "r²SCAN", "program": "dft", "energy_above_hull_meV_per_atom": 44, "magnetic_order": "none"}, "notes_on_the_results": {"notes": ["The bands have a gap of 4.38 eV, against a gap of 4.46 eV without spin–orbit coupling.", "Within 0.3 eV of their bottom, the conduction bands have minima at the zone-boundary point k = (0.5, 0, 0.5) (3 valleys). Here k is in the reciprocal axes of the conventional cell. Valleys with a barrier of under 15 meV between them count as one.", "The highest power factor is sought among the dopings of 10¹⁷ to 10²¹ per cm³ that give the coefficient the carriers' own sign, and leave the Fermi level within 0.5 eV of the gap. At 600 and 900 K it is still rising at one of those limits."]}, "run_times": {"this_property": ["r²SCAN+SOC single point with band energies, 2 runs (8 atoms, 100 k-points): 12 s (bands at 40 k-points) and 17 s (bands at 135 k-points) on 16 vCPUs (AMD EPYC).", "BoltzTraP2, band interpolation and Boltzmann transport (8 atoms, 4 bands, 147 irreducible k-points): 5 s on 4 vCPUs (AMD EPYC).", "BoltzTraP2, band interpolation and search for valleys (8 atoms, 4 bands, 147 irreducible k-points): 3 s on 4 vCPUs (AMD EPYC).", "Together these used 8.3 vCPU-minutes."]}}